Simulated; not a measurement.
{"formula": "CaTiF6", "space_group": "Fm-3m", "property": "refractive index and optical absorption", "method": {"name": "r²SCAN by independent particles, moved to HSE06's gap, without excitons, local fields, phonons or spin–orbit coupling", "program": "dft", "known_error": "In our tests on 54 crystals with direct gaps over 1.2 eV, it missed the refractive index measured below the gap by 3% on average, while Abbe numbers were about a quarter too high, and absorption near the edge was often only half the measured."}, "notes": ["The onsets share the error of HSE06's gap. We have no test on such crystals, and in our tests on other compounds of early transition metals HSE06 was usually wider than the measured gap, mostly an edge of absorption, by 0.4 to 1.0 eV.", "The remaining notes are on the crystal's structure and ground state.", "A measured crystal that otherwise matches it is reported with a distortion to a lower symmetry, which the calculated one lacks.", "The gap of a halide in r²SCAN is typically 25 to 35% too narrow, by our tests."], "values": {"refractive_index_at_long_wavelengths": 1.43, "electronic_permittivity": 2.06, "refractive_index_at_589_nm": 1.45, "abbe_number": 51, "onset_of_direct_absorption_at_1_per_μm_eV": 7.19, "onset_above_band_gap_eV": 0.12, "onset_of_direct_absorption_at_10_per_μm_eV": 7.6, "direct_absorption_at_589_nm_per_μm": 0, "efficiency_of_an_ideal_solar_cell_0.5_μm_thick_by_direct_absorption_percent": 0.0}, "structure": {"cell": {"a": 8.241}, "sites": [["Ca", "4a", 0, 0, 0], ["Ti", "4b", 0.5, 0.5, 0.5], ["F", "24e", 0.2731, 0, 0]], "relaxed_in": "r²SCAN", "starting_structure": "a calculated one from the Alexandria database"}, "ground_state": {"method": "r²SCAN", "program": "dft", "energy_above_hull_meV_per_atom": 0, "magnetic_order": "none"}, "notes_on_the_results": {"notes": ["Every transition is moved up by 1.68 eV, which makes the least direct gap 7.07 eV, as in HSE06. That is also its band gap.", "The transition across r²SCAN's least direct gap, at Γ, is forbidden or nearly so: its Kane energy 2|p|²/m is under 0.01 eV. The first transition at that point whose mean Kane energy is 1 eV or more lies 0.57 eV higher.", "Up to 14 eV, the mean ε₂, smoothed by 0.1 eV, has 5 peaks, of which the lowest in energy and the most prominent are 6.3 at 7.8 eV, 2.4 at 10.4 eV, 4.5 at 11.4 eV and 1.1 at 12.8 eV."]}, "run_times": {"this_property": ["HSE06 single point (8 atoms, 4×4×4 k-mesh): 7 s on 16 vCPUs (Intel Xeon).", "r²SCAN single point with independent-particle optics (8 atoms, 5×5×5 k-mesh, 71 bands, k·p interpolation between the k-points): 27 s on 4 vCPUs (Intel Xeon).", "r²SCAN single point with independent-particle optics (8 atoms, 5×5×5 k-mesh, 1 k-point for the optics, 28 empty bands): 12 s on 4 vCPUs (Intel Xeon).", "Together these used 4.5 vCPU-minutes."]}}